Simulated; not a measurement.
{"material": "Pt5ZnAs", "space_group": "P4/mmm (123)", "method": "Plane-wave PAW DFT in our DFT code, on a perfect, fully ordered crystal, which may really be disordered, or stable only at another pressure or temperature. The main method, r²SCAN, relaxed it at 0 K within its space group, and searched its primitive cell for a lower electronic or magnetic state. Its Fermi surface is in r²SCAN, PBEsol, LAK (the meta-GGA of Lebeda, Aschebrock and Kümmel), HSE06 and r²SCAN with spin–orbit coupling, all from that structure and any moments, with no further search. Spin–orbit coupling is left out unless it's named. The interpolated bands were cut into sheets at a row of energies, for a thermal mean at 295 K, and Chambers's formula was summed over the electrons' semiclassical orbits on them, without magnetic breakdown. Except in any section on phonons, the scattering isn't calculated. Every state is assumed to have either the same mean free path λ or the same relaxation time, whose size then cancels from the weak-field Hall coefficient. In r²SCAN, PBEsol and LAK the sheets are the program's coarser ones, since the run with the usual ones failed. The Hall tensors for assumed scattering in r²SCAN, PBEsol and LAK, at 295 K, and any bands' parts of them, come instead from further runs, in which our own code summed the weak-field limit of Chambers's formula over the sheets' triangles, with no orbits. Those sheets were cut at the usual accuracy, though in r²SCAN, PBEsol and LAK without the program's optional refinement.", "definitions": "The Hall tensor R is that of E = (R B) × J, and is negative for electrons. Its mean is a third of its trace. The Hall density is 1/|eR|, from that mean, and counts the carriers only for a single round pocket. ρλ is the resistivity times an equal path, and its mean is that of the mean conductivity. The Hall mobility is the size of the mean R over the mean resistivity, so in an anisotropic metal it mixes directions. It's left out where the anisotropy is extreme, or puts it above the mobility for every choice of axes. The ballistic conductance is per area of the named plane. x lies along a, y in the plane of a and b, and z at right angles to both.", "tests": "Our tests, as shares of a Hall tensor's largest component (or of 0.5e-10 m³/C, if that is more), for assumed scattering: in the main method, finer meshes and sheets moved about 4,000 metals' tensors at 0 K by a median 0.3%, about one in 100 by over 10%, and the worst by 56%. Our own sum over the triangles stands in for the orbits where the usual sheets failed, where ρλ differs over tenfold between directions, or where the tensors at 0 and 295 K lie very far apart. In PBEsol, VASP with BoltzTraP2 repeated 131 cells of up to 8 atoms within a median 2.5% for equal paths and 5% for equal times, though a tenth were over about 20% off, and the worst 73%. The finer settings moved the mean transverse magnetoresistance at 100 T nm by a median 0.3% of itself and up to 20%, where it's over 0.001%. HSE06's k-mesh is twice as coarse as the others', and neither it nor the phonons' meshes were tested.", "lab_check": "Our Hall coefficients missed their lab check, which was fixed beforehand for equal paths. In 15 nonmagnetic compounds at room temperature, two of them silicides and none an aluminide, the main method's differed from the measured ones by a median 59%, with one sign wrong, and 5 of 14 elements' signs were wrong too. For equal times the compounds' differed by 57%, with no sign wrong. With the phonons' own scattering they differed by 39%, with no sign wrong, in the 14 that gave a value. Most of the measurements are of films or were read off figures, and three doubtful ones were left out. Other studies of three of our worst misses, which we looked for only afterwards, differ from those used by up to tenfold and lie nearer to ours, so these figures may overstate our errors up to twofold.", "series": ["Crystals in P4/mmm with 1 As, 1+4 Pt and 1 X in the primitive cell: Hall coefficients"], "doubts": ["Some of these results are doubtful; see the notes after them."], "with_the_phonons'_scattering": "Its phonons weren't calculated, so its stability is unchecked too.", "Hall_coefficient_at_295_K_for_assumed_scattering_1e-10_m3_C": {"r²SCAN": {"equal_mean_free_paths": {"field along a": 5.82, "field along c": 2.51, "mean": 4.72}, "equal_relaxation_times": {"field along a": 3.88, "field along c": 2.81, "mean": 3.52}}, "PBEsol": {"equal_mean_free_paths": {"field along a": 6.02, "field along c": 2.82, "mean": 4.95}, "equal_relaxation_times": {"field along a": 4.19, "field along c": 3.21, "mean": 3.86}}, "LAK": {"equal_mean_free_paths": {"field along a": 5.61, "field along c": 2.48, "mean": 4.56}, "equal_relaxation_times": {"field along a": 3.68, "field along c": 2.58, "mean": 3.31}}, "HSE06": {"equal_mean_free_paths": {"field along a": 5.8, "field along c": 2.53, "mean": 4.71}, "equal_relaxation_times": {"field along a": 3.77, "field along c": 2.8, "mean": 3.44}}, "r²SCAN with spin–orbit coupling": {"equal_mean_free_paths": {"field along a": 7.95, "field along c": 2.71, "mean": 6.2}, "equal_relaxation_times": {"field along a": 7.69, "field along c": 2.2, "mean": 5.86}}}, "its_mean_for_equal_paths": {"sign": "All 5 methods with a value have it positive, though they share that assumption.", "range_across_methods_1e-10_m3_C": 1.64, "as_percent_of_their_mean_size": 33.0}, "from_that_mean": {"r²SCAN": {"sign": "as of holes", "Hall_density_1e22_per_cm3": 1.32, "Hall_density_per_atom": 0.207, "Hall_mobility_for_each_nm_of_path_cm2_V_s": 3.18}, "PBEsol": {"sign": "as of holes", "Hall_density_1e22_per_cm3": 1.26, "Hall_density_per_atom": 0.198, "Hall_mobility_for_each_nm_of_path_cm2_V_s": 3.4}, "LAK": {"sign": "as of holes", "Hall_density_1e22_per_cm3": 1.37, "Hall_density_per_atom": 0.214, "Hall_mobility_for_each_nm_of_path_cm2_V_s": 3.07}, "HSE06": {"sign": "as of holes", "Hall_density_1e22_per_cm3": 1.32, "Hall_density_per_atom": 0.207, "Hall_mobility_for_each_nm_of_path_cm2_V_s": 3.03}, "r²SCAN with spin–orbit coupling": {"sign": "as of holes", "Hall_density_1e22_per_cm3": 1.01, "Hall_density_per_atom": 0.158, "Hall_mobility_for_each_nm_of_path_cm2_V_s": 3.69}}, "by_band_in_r²SCAN_for_equal_paths": {"about": "The bands near the Fermi level, upwards in energy, but for those with next to no part. Two that a screw axis sticks together on a face of the zone count as one.", "bands": [{"percent_of_the_conductivity": 0.3, "part_of_the_mean_Hall_coefficient_1e-10_m3_C": 0.047}, {"percent_of_the_conductivity": 9.4, "part_of_the_mean_Hall_coefficient_1e-10_m3_C": 0.548}, {"percent_of_the_conductivity": 28.1, "part_of_the_mean_Hall_coefficient_1e-10_m3_C": 2.88}, {"percent_of_the_conductivity": 58.9, "part_of_the_mean_Hall_coefficient_1e-10_m3_C": 1.86}, {"percent_of_the_conductivity": 3.3, "part_of_the_mean_Hall_coefficient_1e-10_m3_C": -0.622}]}, "magnetoresistance": {"about": "The rise of the resistivity in a field, in % and to no finer than 0.001, for equal paths. It depends only on the field times the path. A mean is over fields and currents along x, y and z. These values have no lab check.", "transverse_mean": {"r²SCAN": {"100 T nm": 1.6, "1000 T nm": 36.0}, "PBEsol": {"100 T nm": 1.6, "1000 T nm": 36.0}, "LAK": {"100 T nm": 1.6, "1000 T nm": 36.0}, "HSE06": {"100 T nm": 1.4, "1000 T nm": 35.0}, "r²SCAN with spin–orbit coupling": {"100 T nm": 1.2, "1000 T nm": 32.0}}, "longitudinal_mean": {"r²SCAN": {"100 T nm": 0.57, "1000 T nm": 13.0}, "PBEsol": {"100 T nm": 0.56, "1000 T nm": 13.0}, "LAK": {"100 T nm": 0.6, "1000 T nm": 13.0}, "HSE06": {"100 T nm": 0.51, "1000 T nm": 13.0}, "r²SCAN with spin–orbit coupling": {"100 T nm": 0.39, "1000 T nm": 12.0}}, "in_r²SCAN_at_100_T_nm": {"field along x": {"current along x": 0.68, "current along y": 1.1, "current along z": 2.9}, "field along y": {"current along x": 1.1, "current along y": 0.68, "current along z": 2.9}, "field along z": {"current along x": 0.73, "current along y": 0.73, "current along z": 0.37}}}, "Fermi_surface": {"r²SCAN": {"rho_lambda_1e-16_ohm_m2": {"along a": 14.7, "along c": 15.0, "mean": 14.8}, "mean_speed_1e5_m_s": 5.64, "ballistic_conductance_1e15_S_m2": {"(001)": 0.485, "(100)": 0.497, "(110)": 0.509, "(101)": 0.505, "(111)": 0.511}}, "PBEsol": {"rho_lambda_1e-16_ohm_m2": {"along a": 14.7, "along c": 14.4, "mean": 14.6}, "mean_speed_1e5_m_s": 5.18, "ballistic_conductance_1e15_S_m2": {"(001)": 0.503, "(100)": 0.501, "(110)": 0.514, "(101)": 0.512, "(111)": 0.517}}, "LAK": {"rho_lambda_1e-16_ohm_m2": {"along a": 14.7, "along c": 15.3, "mean": 14.9}, "mean_speed_1e5_m_s": 5.86, "ballistic_conductance_1e15_S_m2": {"(001)": 0.476, "(100)": 0.498, "(110)": 0.508, "(101)": 0.505, "(111)": 0.51}}, "HSE06": {"rho_lambda_1e-16_ohm_m2": {"along a": 15.1, "along c": 16.6, "mean": 15.5}, "mean_speed_1e5_m_s": 6.81, "ballistic_conductance_1e15_S_m2": {"(001)": 0.445, "(100)": 0.48, "(110)": 0.496, "(101)": 0.482, "(111)": 0.496}}, "r²SCAN with spin–orbit coupling": {"rho_lambda_1e-16_ohm_m2": {"along a": 16.3, "along c": 17.9, "mean": 16.8}, "mean_speed_1e5_m_s": 4.74, "ballistic_conductance_1e15_S_m2": {"(001)": 0.41, "(100)": 0.443, "(110)": 0.456, "(101)": 0.45, "(111)": 0.458}}}, "at_0_K": {"Hall_coefficient_1e-10_m3_C": {"r²SCAN": {"equal_mean_free_paths": {"field along a": 5.99, "field along c": 2.8, "mean": 4.93}, "equal_relaxation_times": {"field along a": 3.83, "field along c": 2.81, "mean": 3.49}}}, "largest_change_of_a_component_with_finer_meshes_and_sheets_in_r²SCAN": {"equal_mean_free_paths": {"1e-10_m3_C": 0.009, "percent_of_the_largest_component": 0.1}, "equal_relaxation_times": {"1e-10_m3_C": 0.008, "percent_of_the_largest_component": 0.2}}}, "copper_calculated_likewise": {"Hall_coefficient_at_295_K_1e-10_m3_C": {"with_the_phonons'_scattering": {"r²SCAN": -0.399, "PBEsol": -0.389, "RPBE": -0.477}, "equal_mean_free_paths": {"r²SCAN": -0.357, "PBEsol": -0.358, "LAK": -0.35, "HSE06": -0.375}, "equal_relaxation_times": {"r²SCAN": -0.452, "PBEsol": -0.453, "LAK": -0.444, "HSE06": -0.472}}, "transverse_magnetoresistance_at_100_T_nm_percent": {"r²SCAN": 0.027, "PBEsol": 0.027, "LAK": 0.027, "HSE06": 0.028}}, "structure_in_r²SCAN": {"conventional_cell": {"lengths_A": [3.9244, 3.9244, 7.1207], "angles_deg": [90.0, 90.0, 90.0]}, "primitive_vectors_A": [[3.9244, 0.0, 0.0], [0.0, 3.9244, 0.0], [0.0, 0.0, 7.1207]], "fractional_sites": [["Pt", 0.0, 0.0, 0.0], ["Pt", 0.0, 0.5, 0.2761], ["Pt", 0.5, 0.0, 0.2761], ["Pt", 0.0, 0.5, 0.7239], ["Pt", 0.5, 0.0, 0.7239], ["Zn", 0.5, 0.5, 0.0], ["As", 0.0, 0.0, 0.5]]}, "notes_on_the_results": {"doubts": ["In HSE06 the program warned of a possible lower state, with a gap or unpaired spins, though true metals can get that warning too. None was searched for."]}, "run_times": ["r²SCAN relaxation of the crystal, with a search for lower electronic states, in our DFT code (7 atoms): 86 s on 32 vCPUs (Intel Xeon).", "r²SCAN Fermi sheets at 295 K, with their orbits in a magnetic field, in our DFT code, in which at least one calculation stopped for want of memory: 53 s on 16 vCPUs (AMD EPYC).", "r²SCAN Fermi sheets at 295 K, with their orbits in a magnetic field, in our DFT code (7 atoms): 69 s on 16 vCPUs (AMD EPYC).", "r²SCAN Fermi sheets at 0 K, with their orbits in a magnetic field, in our DFT code, 2 runs (7 atoms): 38 to 63 s each on 16 vCPUs (AMD EPYC).", "PBEsol Fermi sheets at 295 K, with their orbits in a magnetic field, in our DFT code, in which at least one calculation stopped for want of memory: 69 s on 16 vCPUs (Intel Xeon).", "PBEsol Fermi sheets at 295 K, with their orbits in a magnetic field, in our DFT code (7 atoms): 50 s on 16 vCPUs (AMD EPYC).", "LAK Fermi sheets at 295 K, with their orbits in a magnetic field, in our DFT code, in which at least one calculation stopped for want of memory: 70 s on 16 vCPUs (AMD EPYC 9755).", "LAK Fermi sheets at 295 K, with their orbits in a magnetic field, in our DFT code (7 atoms): 75 s on 16 vCPUs (AMD EPYC 9755).", "HSE06 Fermi sheets at 295 K, with their orbits in a magnetic field, in our DFT code (7 atoms): 280 s on 16 vCPUs (AMD EPYC).", "r²SCAN with spin–orbit coupling Fermi sheets at 295 K, with their orbits in a magnetic field, in our DFT code (7 atoms): 175 s on 16 vCPUs (AMD EPYC).", "r²SCAN Fermi sheets at 295 K, for the sum over their triangles, in our DFT code (7 atoms): 111 s on 16 vCPUs (AMD EPYC).", "PBEsol Fermi sheets at 295 K, for the sum over their triangles, in our DFT code (7 atoms): 65 s on 16 vCPUs (AMD EPYC).", "LAK Fermi sheets at 295 K, for the sum over their triangles, in our DFT code (7 atoms): 78 s on 16 vCPUs (AMD EPYC)."]}